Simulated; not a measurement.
{"film": "organosilicate glass (SiCOH) with two methyl groups to three Si", "guest": "Sr", "method": "Plane-wave PAW DFT in our DFT code, at Γ, in fixed periodic cells with one added atom of the guest. Many starts were proposed by a learned potential, and r²SCAN found every structure here, with a cutoff of 330 eV, coarse grids and a held total spin. Energies are single points at those structures, with a free spin and the program's search for lower electronic states, in r²SCAN, r²SCAN+rVV10 and PBEsol at 570 eV, and in HSE06 and DD-PBE0 at 510 eV. (The cutoffs are smooth, and the program's warnings quote their upper ends, 10% higher.) Another method may prefer another site, spin or path than r²SCAN's. DD-PBE0 is PBE0 with 1/ε∞ of exact exchange, here 0.48. A full shell with a wide gap was tested for a magnetic state only in r²SCAN. There is no spin–orbit coupling, and no thermal or zero-point term. A cell's highest filled and lowest empty Kohn–Sham levels are given where they lie at the guest, shifted for its images, which can put them outside the gap.", "cells": "The film is modelled by 5 periodic cells, with no surface, which were chosen from 12 for a low energy and a wide gap. Each was built from chosen groups, with no dangling bond, by Wooten, Winer and Weaire's bond switching on our own rough springs, at a chosen 1.45 g/cm³, so its chemistry is assumed, and a deposited film has more defects. The learned potential PET-MAD-S 1.6 then relaxed each, with or without a brief anneal, and kept whichever of 50 or more local disturbances lowered it, and r²SCAN+rVV10 relaxed it to zero stress. This record uses 4 of them.", "check_against_measurements": "We found no measured energy of solution or charge level to check these against. Ten ions' bonds in silica, two silicate glasses and As₂Se₃ were a mean of 3.7% from those in X-ray absorption, and mostly too long, which missed our mark of 3%. The measured ions have compensating charges nearby, which these lack, and six are in a glass of another composition.", "known_errors": "Cells scatter by a median 0.14 eV, and in 10 trials another seed's first search moved the stablest energy by a mean of 0.15 eV (each about 6% of a typical one), and at worst by 0.65 eV. In cells four times as large, 9 energies at charge +1 moved by a mean of 0.02 eV (about 1%), 16 at +2 by 0.10 eV (2%), and 10 at higher charges by 0.25 eV (5%), and at worst by 0.53 eV. About a tenth of charged sites have a potential that is centred away from the guest, and can be further off. VASP's r²SCAN, at the same structures, differed from 21 energies of solution by a mean of 0.04 eV (1.5%). A search twice as hard found a site over 0.1 eV lower for 16 of 81 charges, and ended that much higher for 3. Real films have rarer and deeper sites, and other defects, than a few small cells do, and their density may differ.", "film_alone": {"atoms_in_a_cell": {"Si": 27, "C": 18, "O": 45, "H": 54}, "density_g_per_cm3": 1.6, "r²SCAN_permittivity_at_Γ_as_a_median_of_three_cells": {"static": 3.08, "optical": 2.09}, "gap_at_Γ_eV": {"r²SCAN": 6.3, "r²SCAN+rVV10": 6.16, "PBEsol": 5.66, "HSE06": 7.13, "DD-PBE0": 9.95}}, "definitions": "An energy of solution is that of moving one atom from its own crystal (fcc Sr, relaxed in each semilocal method on a dense mesh), or from the vacuum, to the lowest site found in a cell. Any electrons go to or from the middle of that method's gap. A real contact sets another Fermi level, and each eV higher adds the charge × 1 eV, so a negative energy needn't mean that the metal dissolves. A charge is the whole cell's, and needn't be the guest's oxidation state. Its images are corrected by Kumagai and Oba's scheme. Charges from 0 to +2 were tried. A learned potential relaxed over 100 starts in a cell, in its voids and its bonds, and at each charge r²SCAN relaxed the lowest few and some others. The guest replaces no atom, so a slow reaction with the film could end lower. A charge has values only if r²SCAN leaves no loose electron, hole or spin in the film in at least half of the cells, though the film's own bonds may take up or give a pair of electrons. A level under 0 or over the gap lies in a band. Two of the film's atoms count as bonded up to 0.33 Å over their covalent radii's sum, unless both are Si, Ge, B or P and they share two or more N, O or C neighbours. A bond is listed as broken or made only if their distance also changes by over 0.5 Å, and a metal's contacts with metals, Si or Ge aren't listed.", "stablest_charge_at_mid-gap": {"r²SCAN": "+2", "r²SCAN+rVV10": "+2", "PBEsol": "+2", "HSE06": "+2", "DD-PBE0": "+2"}, "its_mean_energy_of_solution_eV": {"from_its_crystal": {"r²SCAN": -1.4, "r²SCAN+rVV10": -1.71, "PBEsol": -1.21}, "from_the_free_atom": {"r²SCAN": -3.23, "r²SCAN+rVV10": -3.69, "PBEsol": -3.02, "HSE06": -3.2, "DD-PBE0": -3.97}}, "mean_charge_levels_over_the_valence_edge_eV": {"r²SCAN": {"+2/0": 3.81}, "r²SCAN+rVV10": {"+2/0": 3.81}, "PBEsol": {"+2/0": 3.37}, "HSE06": {"+2/0": 4.52}, "DD-PBE0": {"+2/0": 6.33}}, "methods_agree_on": {"the_stablest_charge": true, "the_sign_from_its_crystal": true, "the_sign_from_the_free_atom": true}, "by_charge": {"0": {"mean_from_its_crystal_eV": {"r²SCAN": -0.07, "r²SCAN+rVV10": -0.26, "PBEsol": -0.12}, "mean_from_the_free_atom_eV": {"r²SCAN": -1.9, "r²SCAN+rVV10": -2.23, "PBEsol": -1.93, "HSE06": -1.31, "DD-PBE0": -1.26}, "r²SCAN_lowest_sites": {"cell 1": {"from_its_crystal_eV": -0.14, "the_same_in_VASP_6.6.1_eV": -0.2, "film's_bonds_changed": {"broken": {"C–H": 1}, "made": {"Si–H": 1}}, "neighbours_Å": "O 2.48, C 2.56, O 2.64, O 2.69, H 2.79, O 2.82, O 3.05", "guest's_Bader_charge_e": 1.65, "cell's_moment_μB": 0, "highest_filled_level": {"over_the_film's_valence_edge_eV": 2.77, "share_on_the_guest": 0.09}, "atoms_within_3.6_Å_of_the_guest_xyz": "O -0.87 -0.66 -2.22; C 1.58 1.82 0.84; O -0.26 -1.93 1.78; O -0.13 1.65 -2.12; H -2.39 0.67 -1.28; O 1.98 -1.92 0.57; H 2.40 1.57 0.16; O -2.59 -1.21 1.06; H 1.91 1.58 1.86; Si -1.60 0.96 -2.52; O -1.39 0.11 2.89; Si -1.68 -1.40 2.39; Si 1.00 -2.93 1.44"}, "cell 2": {"from_its_crystal_eV": 0.08, "film's_bonds_changed": {"broken": {"C–H": 1}, "made": {"Si–H": 1}}, "neighbours_Å": "H 2.30, O 2.60, C 2.63, O 2.69, O 2.69, O 2.83", "guest's_Bader_charge_e": 1.62, "cell's_moment_μB": 0, "highest_filled_level": {"over_the_film's_valence_edge_eV": 2.82, "share_on_the_guest": 0.08}, "atoms_within_3.6_Å_of_the_guest_xyz": "H -1.69 0.52 1.48; O 1.27 -2.22 -0.47; C 2.52 -0.08 0.75; O -0.30 -0.95 2.50; O -2.13 -1.53 0.60; O -0.85 1.44 -2.28; H 0.38 2.89 -0.49; Si -1.97 -0.94 2.19; H 3.07 0.52 0.02; H -0.19 2.89 1.20; Si 2.65 -1.82 0.46; H 1.55 2.75 0.84; H -2.45 2.18 0.33; C 0.61 3.22 0.53; H 2.81 0.24 1.76; O -1.67 -1.52 -2.75"}, "cell 3": {"from_its_crystal_eV": -0.21, "film's_bonds_changed": {"broken": {"Si–O": 1}}, "neighbours_Å": "O 2.30, O 2.50, O 2.52, O 2.62, O 2.70, O 2.97, O 3.02", "guest's_Bader_charge_e": 1.67, "cell's_moment_μB": 0, "highest_filled_level": {"over_the_film's_valence_edge_eV": 2.91, "share_on_the_guest": 0.01}, "atoms_within_3.6_Å_of_the_guest_xyz": "O 1.32 -0.21 1.87; O -2.48 0.08 0.31; O -1.35 -2.10 -0.39; O 1.39 1.13 -1.91; O -0.35 1.72 2.05; O -1.51 -1.53 2.05; O -0.80 2.35 -1.73; Si 0.59 0.67 2.94; H 2.09 -1.92 -1.26; Si -2.62 -1.62 0.77; H 3.08 -0.78 -0.32; C 2.89 -1.18 -1.32; Si 0.66 2.50 -2.49; Si 2.52 0.13 -2.56"}, "cell 4": {"from_its_crystal_eV": -0.02, "film's_bonds_changed": {"broken": {"Si–O": 1}}, "neighbours_Å": "O 2.19, O 2.53, O 2.61, O 2.63, O 2.64, O 2.71, O 2.72, H 2.75, O 3.00", "guest's_Bader_charge_e": 1.65, "cell's_moment_μB": 0, "highest_filled_level": {"over_the_film's_valence_edge_eV": 2.73, "share_on_the_guest": 0.0}, "atoms_within_3.6_Å_of_the_guest_xyz": "O -0.49 2.13 -0.12; O 0.46 -1.52 1.96; O -1.79 -0.36 1.87; O 1.88 0.75 -1.69; O -2.07 -0.37 -1.60; O 0.20 -1.01 -2.51; O 0.32 0.93 2.54; H 2.34 -0.30 1.41; O 1.44 -2.62 -0.17; Si -0.49 -0.50 3.06; Si 1.73 -0.50 -2.72; Si -1.38 -1.40 -2.68; Si 1.03 -2.91 1.39; Si -0.90 3.41 0.68"}}}, "+1": {"mean_from_its_crystal_eV": {"r²SCAN": -0.37, "r²SCAN+rVV10": -0.66, "PBEsol": -0.26}, "mean_from_the_free_atom_eV": {"r²SCAN": -2.2, "r²SCAN+rVV10": -2.64, "PBEsol": -2.07, "HSE06": -1.87, "DD-PBE0": -2.19}, "r²SCAN_lowest_sites": {"cell 1": {"from_its_crystal_eV": -0.3, "the_same_in_VASP_6.6.1_eV": -0.34, "charge_correction_in_that_eV": 0.55, "film's_bonds_changed": "none", "neighbours_Å": "O 2.63, O 2.65, O 2.73, O 2.73, O 2.79", "guest's_Bader_charge_e": 1.19, "cell's_moment_μB": 1.0, "guest's_Hirshfeld_moment_μB": 0.48, "atoms_within_3.6_Å_of_the_guest_xyz": "O 2.32 -0.29 -1.20; O -2.21 1.30 -0.68; O 0.37 2.06 1.75; O -0.93 -1.33 -2.20; O 2.45 0.83 1.04; H 0.89 -2.95 -0.58; O -2.88 0.07 1.47; Si 3.17 0.87 -0.43; Si -3.34 0.28 -0.07; O -0.01 0.77 -3.30; Si 1.93 1.84 2.19; O -3.18 -1.10 -0.86"}, "cell 2": {"from_its_crystal_eV": -0.38, "charge_correction_in_that_eV": 0.54, "film's_bonds_changed": "none", "neighbours_Å": "O 2.67, O 2.69, O 2.79", "guest's_Bader_charge_e": 1.17, "cell's_moment_μB": 1.0, "guest's_Hirshfeld_moment_μB": 0.59, "highest_filled_level": {"over_the_film's_valence_edge_eV": 3.89, "share_on_the_guest": 0.44}, "atoms_within_3.6_Å_of_the_guest_xyz": "O 0.30 -0.35 2.63; O -2.22 1.51 -0.17; O -0.93 1.71 2.00; H 1.54 2.65 0.76; Si -0.89 0.62 3.22; Si -2.13 2.44 1.18; O 3.11 -1.50 0.35"}, "cell 3": {"from_its_crystal_eV": -0.33, "charge_correction_in_that_eV": 0.58, "film's_bonds_changed": "none", "neighbours_Å": "O 2.58, O 2.66, O 2.70, O 2.73, O 2.94, O 3.10", "guest's_Bader_charge_e": 1.22, "cell's_moment_μB": 1.0, "guest's_Hirshfeld_moment_μB": 0.49, "atoms_within_3.6_Å_of_the_guest_xyz": "O 2.06 0.88 -1.27; O -1.83 -0.99 1.66; O 0.57 -1.68 2.04; O 0.75 -1.01 -2.42; O -0.19 -2.79 -0.91; O 2.67 -1.45 0.62; H -2.73 1.55 0.09; Si 2.20 -0.28 -2.44; Si -0.96 -2.22 2.34; Si 2.20 -1.67 2.19; Si -2.77 0.26 2.19; Si 0.05 -2.51 -2.51"}, "cell 4": {"from_its_crystal_eV": -0.47, "charge_correction_in_that_eV": 0.56, "film's_bonds_changed": "none", "neighbours_Å": "O 2.70, O 2.71, O 2.77, O 2.85, O 2.87", "guest's_Bader_charge_e": 1.28, "cell's_moment_μB": 1.0, "guest's_Hirshfeld_moment_μB": 0.46, "atoms_within_3.6_Å_of_the_guest_xyz": "O 1.77 1.48 1.40; O 0.31 -0.24 -2.69; O -1.24 -1.90 -1.57; O -0.89 -2.58 0.83; O -1.34 2.54 0.07; H -3.31 0.02 0.53; Si -0.59 -1.58 -3.05; H 3.29 -1.17 0.17; Si -1.81 -2.96 -0.48"}}}, "+2": {"mean_from_its_crystal_eV": {"r²SCAN": -1.4, "r²SCAN+rVV10": -1.71, "PBEsol": -1.21}, "mean_from_the_free_atom_eV": {"r²SCAN": -3.23, "r²SCAN+rVV10": -3.69, "PBEsol": -3.02, "HSE06": -3.2, "DD-PBE0": -3.97}, "r²SCAN_lowest_sites": {"cell 1": {"from_its_crystal_eV": -1.56, "the_same_in_VASP_6.6.1_eV": -1.58, "charge_correction_in_that_eV": 2.09, "film's_bonds_changed": "none", "neighbours_Å": "O 2.57, H 2.62, O 2.69, O 2.73, O 2.73, O 2.78, O 2.87", "guest's_Bader_charge_e": 1.74, "cell's_moment_μB": 0, "atoms_within_3.6_Å_of_the_guest_xyz": "O -1.55 -1.32 -1.57; H 2.09 0.64 1.45; O 0.90 -1.48 -2.05; O -2.11 1.70 -0.26; O 0.19 2.69 -0.44; O 2.46 0.30 -1.26; O 0.11 -1.48 2.46; H 0.32 1.69 2.32; H -1.38 1.24 2.72; C 2.53 -0.10 2.12; O 1.85 -2.63 0.93; Si 1.73 -1.76 2.31; Si -0.55 -1.85 -2.79; O -3.41 -0.51 -0.01; Si -1.37 3.17 -0.24; Si 2.43 -0.95 -2.36; C -0.55 1.91 2.95; H 0.70 1.60 -3.11"}, "cell 2": {"from_its_crystal_eV": -1.27, "charge_correction_in_that_eV": 2.06, "film's_bonds_changed": "none", "neighbours_Å": "O 2.49, O 2.52, O 2.63, O 2.77, H 2.79, O 2.86", "guest's_Bader_charge_e": 1.73, "cell's_moment_μB": 0, "atoms_within_3.6_Å_of_the_guest_xyz": "O -1.83 -1.35 1.02; O 1.60 -1.93 -0.18; O -0.49 1.76 -1.90; O -0.11 -0.53 2.72; H 2.21 0.56 1.61; O -1.28 -1.16 -2.28; H 2.79 0.77 -0.09; C 2.95 0.24 0.86; O -2.84 0.65 -1.43; H -2.00 2.48 0.74; H 0.77 3.18 0.01; Si -1.62 -1.22 2.68; Si -2.12 2.10 -1.69; Si 3.01 -1.60 0.65; O 1.10 -1.91 -2.73; Si 1.26 -2.92 -1.48"}, "cell 3": {"from_its_crystal_eV": -1.41, "charge_correction_in_that_eV": 2.13, "film's_bonds_changed": "none", "neighbours_Å": "O 2.58, O 2.68, O 2.68, H 2.71, O 2.77, O 2.87, O 2.87, O 2.97", "guest's_Bader_charge_e": 1.74, "cell's_moment_μB": 0, "atoms_within_3.6_Å_of_the_guest_xyz": "O 0.33 -1.29 2.21; O -0.13 2.66 -0.26; O -1.13 0.71 2.33; H 0.21 1.20 -2.43; O 2.12 1.76 0.27; O -2.56 0.20 -1.27; O 0.60 -2.80 0.25; O 2.62 -0.08 -1.39; C -0.63 1.05 -3.11; Si -0.31 -0.30 3.33; Si 3.35 0.74 -0.13; Si 1.46 3.09 -0.48; H 2.88 -0.90 1.68; Si 0.41 -2.93 1.89; H -3.03 -0.98 1.50; H -0.56 0.05 -3.53; Si -2.29 1.40 -2.40"}, "cell 4": {"from_its_crystal_eV": -1.35, "charge_correction_in_that_eV": 2.08, "film's_bonds_changed": "none", "neighbours_Å": "O 2.55, O 2.63, O 2.66, O 2.70, O 2.91", "guest's_Bader_charge_e": 1.76, "cell's_moment_μB": 0, "atoms_within_3.6_Å_of_the_guest_xyz": "O 0.53 -0.39 -2.46; O 1.79 1.33 1.39; O -1.12 2.41 0.18; O -1.16 -1.97 -1.43; H -2.78 -0.17 0.75; O -0.74 -2.65 0.94; H 2.84 -1.27 0.08; H -3.13 0.44 -0.90; C -3.25 0.64 0.16; Si -0.45 -1.69 -2.91; O 0.80 3.15 -1.30; Si -1.68 -3.07 -0.35"}}}}, "run_times": ["relaxations with a learned potential, and not DFT, 24 runs (145 atoms): 7 to 48 s each on one shared H100.", "relaxations at each charge, in r²SCAN at the searches' cutoff, in our DFT code, 4 runs (145 atoms): 1,176 to 1,824 s each on 8 vCPUs (AMD EPYC).", "single points in r²SCAN, then r²SCAN+rVV10, then PBEsol, with the search for lower states, in our DFT code, 16 runs (144 to 145 atoms): 49 to 497 s each on 8 vCPUs (AMD EPYC, AMD EPYC 9755, Intel Xeon).", "single points in HSE06, then DD-PBE0, with the search for lower states, in our DFT code, 4 runs (144 atoms): 18 to 22 s each on one H200.", "single points in HSE06, then DD-PBE0, with the search for lower states, in our DFT code, 12 runs (145 atoms): 113 to 1,696 s each on 16 vCPUs (AMD EPYC, AMD EPYC 9755, Intel Xeon).", "relaxations of the film with the guest taken out, in r²SCAN at the searches' cutoff, in our DFT code, 4 runs (144 atoms): 321 to 492 s each on 4 vCPUs (AMD EPYC, Intel Xeon).", "single points in r²SCAN, with the search for lower states, in our DFT code, 3 runs (144 atoms): 53 to 125 s each on 8 vCPUs (AMD EPYC, Intel Xeon).", "relaxations at each charge, in r²SCAN at the searches' cutoff, in our DFT code (145 atoms): 168 s on 4 vCPUs (Intel Xeon).", "the free atom in r²SCAN, in our DFT code (1 atoms): 42 s on 8 vCPUs (AMD EPYC).", "the free atom in r²SCAN+rVV10, in our DFT code (1 atoms): 44 s on 8 vCPUs (AMD EPYC).", "the free atom in PBEsol, in our DFT code (1 atoms): 8 s on 8 vCPUs (AMD EPYC).", "the free atom in HSE06, in our DFT code (1 atoms): 36 s on 8 vCPUs (AMD EPYC).", "the free atom in DD-PBE0, in our DFT code (1 atoms): 128 s on 8 vCPUs (Intel Xeon).", "the guest's own crystal, relaxed in r²SCAN, in our DFT code (1 atoms): 41 s on 8 vCPUs (AMD EPYC).", "the guest's own crystal, relaxed in r²SCAN+rVV10, in our DFT code (1 atoms): 44 s on 8 vCPUs (AMD EPYC).", "the guest's own crystal, relaxed in PBEsol, in our DFT code (1 atoms): 12 s on 8 vCPUs (AMD EPYC)."]}